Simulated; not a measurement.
{"formula": "HfPd6Au2", "space_group": "P4_2/mnm", "property": "Mössbauer parameters", "of": {"nucleus": "197Au"}, "method": {"name": "r²SCAN", "program": "dft", "known_error": "Those of linear gold(I) were 11 to 38% too small, and those of square-planar gold(III) up to 1.9 mm/s off, most of all where the measured one is near zero."}, "notes": ["Spin–orbit coupling is left out, which can move the gradients at and beside Hf and Au. In our tests it moved some heavy elements' by next to nothing, and Bi's in Bi₂Se₃ by over half."], "values": {"sites": {"Au": {"isomer_shift_mm_per_s": null, "quadrupole_splitting_mm_per_s": -1.11, "Vzz_1e21_V_per_m2": -10.4, "asymmetry": 0.01, "Vzz_axis": "at right angles to c"}}}, "structure": {"cell": {"a": 8.366, "c": 4.082}, "sites": [["Hf", "2a", 0, 0, 0], ["Pd", "4f", 0.3401, 0.3401, 0], ["Pd", "8i", 0.0045, 0.3305, 0], ["Au", "4g", 0.3273, 0.6727, 0]], "relaxed_in": "r²SCAN", "starting_structure": "a guess, made by putting other elements into another crystal's structure, and relaxing or resizing it with learned potentials"}, "ground_state": {"method": "r²SCAN", "program": "dft", "energy_above_hull_meV_per_atom": 0, "magnetic_order": "none"}, "notes_on_the_results": {"notes": ["The parameters are for atoms at rest. Velocities are for the γ ray of 77.3 keV. The splitting has the sign of eQVzz, for the ground level's tabulated quadrupole moment Q of +547 mb (Stone, IAEA, INDC(NDS)-0833, 2021).", "At Au the isomer shift comes out as +2.40 mm/s.", "By Löwdin's projections in the DFT code, Au's d orbitals hold 9.64 electrons, and dxy + dx²−y² − (dxz + dyz)/2 − dz² is −0.03, with z along the axis of Vzz. These counts move charge from anions to cations, so they compare only between sites with like neighbours, and to about 0.03 electron. A positive imbalance makes Vzz more positive, but uneven p orbitals, which aren't counted, often outweigh it.", "The isomer shift is against a source in Pt, from the density at the nucleus by a straight line that is fitted to the measured shifts of 12 sites. It misses those by nearly a fifth of their range, so the shift isn't given as a value."]}, "run_times": {"this_property": ["r²SCAN single point with electric field gradients (18 atoms, 648 k-points): 85 s on 4 vCPUs (Intel Xeon).", "r²SCAN single point with electric field gradients on a coarser k-mesh as a check (18 atoms, 300 k-points): 62 s on 4 vCPUs (Intel Xeon).", "r²SCAN single point (18 atoms, 300 k-points): 2.2 min on 4 vCPUs (Intel Xeon).", "Together these used 19 vCPU-minutes."]}}